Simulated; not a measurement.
{"formula": "SnP2O6", "space_group": "C2/c", "property": "orbital make-up of the electronic states", "method": {"name": "r²SCAN, with Löwdin's projections of the states", "program": "our DFT code", "known_error": "In our tests on 61 crystals, our DFT code and VASP agreed within 0.05 eV on a centre and 1 point on a share nine times in ten, but another choice of orbitals often changes a share by 10 to 60% of itself, and typically moves a centre by 0.1 eV, or by 0.3 for an early metal's d and 0.7 for a metal's p."}, "notes": ["Our DFT code projects the states on free atoms' orbitals, made orthogonal by Löwdin's method, and our own script averages over energy, so counts and shares are approximate.", "A shell's centre is the mean energy of the middle 80% of its filled states, over all its element's atoms, and its marks are the means around their 10% and 90% points. Its count includes its share of the bonds, so a formally empty shell has one too.", "Energies are from the valence-band top, and states are counted down to −12 eV, or −17 for Sn 5s. A shell may have gaps between its marks, so its centre is a mean and needn't be a level. Weight in a distant band can pull a mark far out, and the centre too.", "The shares of the highest filled and the lowest empty state are means over any states that are degenerate with them. Those within 0.3 eV can differ, since a flatter band nearby can outweigh that state.", "The rest of the states lies in shells that aren't named, such as most elements' outer s, or in no orbital, as between the atoms.", "These states are calculated without spin–orbit coupling, which would split Sn 5p.", "The remaining notes are on the crystal's structure and ground state.", "The gap in r²SCAN is typically 20 to 30% too narrow, by our tests."], "caution": "Some of these results are doubtful; see the notes after them.", "structure": {"cell": {"a": 13.463, "b": 9.289, "c": 11.198, "beta": 122.3}, "sites": [["Sn", "4c", 0.25, 0.25, 0], ["Sn", "4e", 0, 0.0047, 0.25], ["P", "8f", 0.0134, 0.2974, 0.0475], ["P", "8f", 0.1871, 0.4718, 0.6718], ["O", "8f", 0.0101, 0.1734, 0.3858], ["O", "8f", 0.0487, 0.2672, 0.9448], ["O", "8f", 0.1074, 0.3991, 0.1729], ["O", "8f", 0.1017, 0.3954, 0.5222], ["O", "8f", 0.2196, 0.3765, 0.7929], ["O", "8f", 0.2164, 0.0342, 0.8421]], "relaxed_in": "r²SCAN", "starting_structure": "a calculated one from the Alexandria database"}, "values": {"filled_shells": {"Sn 5s": {"electrons_per_atom": 1.8, "centre_eV": -3.55, "lower_mark_eV": -8.7, "upper_mark_eV": -0.3}, "Sn 5p": {"electrons_per_atom": 0.8, "centre_eV": -5.14, "lower_mark_eV": -7.8, "upper_mark_eV": -1.8}, "P 3p": {"electrons_per_atom": 1.1, "centre_eV": -6.98, "lower_mark_eV": -10.9, "upper_mark_eV": -3.3}, "O 2p": {"electrons_per_atom": 4.9, "centre_eV": -4.42, "lower_mark_eV": -8.4, "upper_mark_eV": -2.2}}, "shares_within_0.3_eV_of_the_valence_band_top_percent": {"O 2p": 46, "Sn 5s": 45, "P 3p": 2, "Sn 5p": 1, "the rest": 7}, "shares_within_0.3_eV_of_the_conduction_band_bottom_percent": {"Sn 5p": 74, "O 2p": 7, "P 3p": 2, "Sn 5s": 1, "the rest": 15}, "shares_of_the_highest_filled_state_percent": {"O 2p": 48, "Sn 5s": 45, "P 3p": 1, "the rest": 6}, "shares_of_the_lowest_empty_state_percent": {"Sn 5p": 74, "O 2p": 6, "P 3p": 2, "the rest": 17}}, "ground_state": {"method": "r²SCAN", "program": "our DFT code", "energy_above_hull_meV_per_atom": 69, "magnetic_order": "none"}, "notes_on_the_results": {"notes": ["What a shell has below the lowest energy that is counted, as in the 2s bands of N, O and F, is left out, so its count can be short. That limit may run through a band here, so the marks and centres of P 3p may depend on it.", "The remaining notes are on the crystal's structure and ground state.", "Another structure of this formula, one from the Materials Project in space group Pbca, lies 55 meV per atom below the crystal."]}, "run_times": {"this_property": ["Our DFT code, r²SCAN single point with density of states (36 atoms, 4×4×4 k-mesh, 8×8×8 k-mesh for the density of states): 2.2 min on 16 vCPUs (Intel Xeon)."]}}